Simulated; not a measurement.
{"material": "amorphous La₅₀Y₂₂Hf₁₆Zr₁₂ oxide", "family": "amorphous high-κ oxides", "design": {"base": "La", "second": "Zr", "second_percent": 12, "third": "Hf", "third_percent": 16, "fourth": "Y", "fourth_percent": 22, "nitrogen": 0}, "nominal_atomic_percent": {"Hf": 6.06, "La": 18.94, "O": 62.12, "Y": 8.33, "Zr": 4.55}, "method": "One cell of this glass, which learned potentials quenched from the melt and DFT then relaxed. One cell's values scatter about the glass's. Springs kept the hot anions from pairing. So fast a quench leaves more disorder than a real glass has, and the composition may really crystallise or unmix. VASP then calculated the cells in r²SCAN+rVV10 at one k-point, without spin. A cell counts as relaxed if no force is over 0.15 eV/Å. A learned potential proposes how the ions follow a strain or a field, and directions in which it slides are pinned. That can leave one cell's modulus a fifth too high. The moduli are Voigt's averages, an upper bound. Neighbours are counted within 1.32 times the cation's usual distance to its three nearest anions, and their means are over the cations. The mean bond length averages each kind of bond's median. The formation energy is from the elements' crystals and molecules, whose runs had their own cutoff and k-meshes, with no correction. The electrons' responses are plain r²SCAN's. The spectrum is of independent electrons on a finer mesh, with the empty bands raised by HSE06's shift. Tauc's line is fitted where α is 30,000 to 200,000 per cm, and no gap is given where it ends well below the cells' lowest transitions. The index is at 633 nm, from ε∞ in a finite field, with that spectrum's dispersion.", "check_against_measurements": {"summary": "Against measurements on dense films and bulk glasses of oxides and oxynitrides, this method's mean error, and its root-mean-square error in a change, were: density 1% low and 5% (45 cases); Young's modulus 18% low and 21% (29 cases); index 1% high and 3% (34 cases); dielectric constant κ 3% low and 37% (76 cases); Tauc gap 13% low and 23% (31 cases, and 1 with no value). Over amorphous materials of all sorts, they were 1% high and 2% for 50 bond lengths, and 1% high and 13% for 53 coordination numbers. No formation energy or thermal conductivity was compared.", "properties": {"density": {"bar": "met", "least_change_taken_as_resolved": "12%"}, "Young's modulus": {"bar": "missed, with an error in a change of 21% (23% among films), against a bar of 11% and 64% for predicting no change", "least_change_taken_as_resolved": "26%"}, "refractive index": {"bar": "missed, with an error in a change of 4.1% among films, against a bar of 3.5% and 19% for predicting no change", "least_change_taken_as_resolved": "7%"}, "dielectric constant κ": {"bar": "missed, with an error in a change of 37% (45% among films), against a bar of 15% and 90% for predicting no change", "least_change_taken_as_resolved": "57%"}, "Tauc gap": {"bar": "missed, with an error in a change of 23%, against a bar of 9% and 39% for predicting no change", "least_change_taken_as_resolved": "26%"}, "mean bond length": {"bar": "missed, with an error in a change of 2.7% among films, against a bar of 2% and 22% for predicting no change", "least_change_taken_as_resolved": "4%"}, "mean coordination number": {"bar": "missed, with an error in a change of 13% (15% among films), against a bar of 10% and 69% for predicting no change", "least_change_taken_as_resolved": "17%"}}}, "known_limit": "In the comparison with measurements, five of nine films with much La or Zr had a calculated κ of 1.6 to 1.8 times the measured one, though two of LaLuO₃ had a third too little. So a rise in κ that comes from adding either may not be real.", "atoms_in_the_cell": {"Hf": 6, "La": 18, "O": 61, "Y": 8, "Zr": 5}, "density_g_per_cm3": 6.641, "youngs_modulus_gpa": 112.175, "mean_coordination": 6.811, "mean_bond_length_angstrom": 2.363, "formation_energy_ev_per_atom": -3.765, "static_dielectric_constant": 24.715, "refractive_index": 2.099, "tauc_gap_ev": 5.182, "bulk_modulus_gpa": 91.545, "shear_modulus_gpa": 43.285, "electronic_dielectric_constant": 4.272, "hse06_gap_between_levels_at_gamma_ev": 5.191, "failures": [], "structure_from_the_learned_potential": {"cubic_cell_side_angstrom": 11.271, "positions_angstrom": {"Hf": [[7.293, 7.627, 5.604], [4.859, 2.203, 4.882], [10.768, 9.013, 10.647], [2.163, 7.742, 9.794], [2.126, 8.251, 5.033], [4.668, 0.977, 1.994]], "La": [[0.074, 6.448, 1.898], [7.225, 3.553, 1.684], [9.361, 4.71, 4.373], [10.862, 2.661, 7.223], [2.468, 0.524, 10.621], [4.776, 6.173, 3.579], [1.785, 0.627, 4.071], [8.639, 10.939, 1.795], [0.995, 10.32, 7.542], [7.839, 7.303, 1.857], [4.384, 6.453, 7.411], [2.779, 4.096, 1.626], [8.004, 0.017, 6.706], [9.154, 5.127, 10.434], [7.806, 8.242, 9.28], [10.542, 6.824, 7.312], [7.076, 3.966, 7.583], [7.056, 0.787, 10.06]], "O": [[9.06, 2.006, 0.453], [6.387, 5.933, 6.158], [6.062, 10.678, 2.167], [5.835, 0.593, 5.796], [3.68, 4.033, 3.854], [9.605, 7.462, 11.173], [9.007, 2.739, 3.121], [4.939, 4.747, 0.645], [5.148, 3.428, 6.432], [3.193, 5.977, 9.877], [5.604, 1.932, 0.429], [3.138, 0.194, 8.26], [10.226, 8.893, 8.77], [8.814, 2.622, 5.899], [2.749, 6.335, 2.205], [10.887, 0.808, 2.779], [9.343, 5.077, 1.635], [7.114, 6.497, 10.939], [0.335, 2.357, 4.944], [9.125, 7.021, 4.703], [2.836, 1.78, 1.856], [6.671, 8.266, 3.877], [3.78, 8.472, 3.785], [5.436, 7.625, 1.403], [7.335, 9.613, 0.055], [0.733, 4.658, 0.495], [3.57, 10.506, 1.331], [5.656, 2.146, 8.739], [4.089, 0.467, 3.86], [1.03, 7.957, 0.381], [8.563, 11.005, 4.212], [0.48, 4.498, 3.25], [7.306, 3.617, 10.322], [6.951, 5.383, 3.09], [8.867, 1.343, 8.603], [4.918, 10.778, 10.264], [5.823, 2.295, 3.104], [9.982, 10.795, 11.011], [0.357, 8.412, 6.045], [2.811, 6.368, 5.53], [2.94, 2.06, 5.581], [5.582, 8.691, 6.338], [6.909, 10.36, 8.449], [10.61, 3.546, 9.4], [2.891, 8.349, 8.001], [5.481, 7.852, 9.158], [1.879, 3.765, 7.522], [0.992, 8.485, 3.401], [10.666, 11.221, 5.826], [2.487, 10.128, 5.597], [5.427, 5.034, 8.989], [9.509, 8.942, 2.405], [0.628, 1.838, 0.105], [0.649, 6.494, 9.187], [0.503, 1.017, 8.733], [1.341, 9.73, 9.894], [8.534, 6.025, 8.277], [3.712, 8.277, 11.047], [3.192, 2.9, 10.002], [8.559, 8.93, 6.454], [10.931, 4.876, 6.088]], "Y": [[5.283, 9.974, 4.447], [4.716, 9.879, 8.175], [1.459, 4.424, 9.638], [1.792, 4.202, 5.183], [2.698, 8.472, 1.824], [3.553, 2.267, 7.726], [10.796, 2.93, 1.697], [10.047, 9.166, 4.572]], "Zr": [[5.203, 3.462, 10.276], [5.351, 9.569, 0.526], [5.084, 6.574, 10.818], [10.355, 1.431, 10.168], [9.828, 1.357, 4.426]]}}, "structure_relaxed_by_dft": {"cubic_cell_side_angstrom": 11.263, "positions_angstrom": {"Hf": [[7.288, 7.625, 5.586], [4.847, 2.217, 4.875], [10.76, 9.02, 10.643], [2.164, 7.73, 9.793], [2.148, 8.253, 5.046], [4.657, 0.979, 2.006]], "La": [[0.083, 6.458, 1.923], [7.205, 3.558, 1.674], [9.313, 4.705, 4.376], [10.854, 2.663, 7.199], [2.478, 0.531, 10.598], [4.765, 6.172, 3.577], [1.779, 0.624, 4.065], [8.646, 10.925, 1.795], [0.998, 10.307, 7.543], [7.836, 7.3, 1.857], [4.393, 6.416, 7.406], [2.754, 4.088, 1.611], [8.007, 11.254, 6.715], [9.18, 5.11, 10.447], [7.808, 8.21, 9.279], [10.526, 6.821, 7.306], [7.095, 3.923, 7.616], [7.052, 0.783, 10.055]], "O": [[9.07, 2.046, 0.444], [6.432, 5.922, 6.168], [6.053, 10.686, 2.164], [5.844, 0.612, 5.805], [3.691, 4.029, 3.84], [9.581, 7.465, 11.131], [8.991, 2.724, 3.109], [4.929, 4.729, 0.658], [5.135, 3.444, 6.431], [3.184, 5.964, 9.878], [5.569, 1.917, 0.422], [3.141, 0.195, 8.251], [10.215, 8.9, 8.767], [8.794, 2.634, 5.89], [2.735, 6.335, 2.188], [10.859, 0.775, 2.782], [9.327, 5.096, 1.672], [7.106, 6.462, 10.952], [0.312, 2.355, 4.912], [9.122, 7.027, 4.651], [2.807, 1.775, 1.905], [6.669, 8.273, 3.856], [3.782, 8.482, 3.781], [5.417, 7.623, 1.404], [7.33, 9.591, 0.074], [0.684, 4.676, 0.473], [3.561, 10.512, 1.323], [5.635, 2.134, 8.737], [4.094, 0.474, 3.874], [1.027, 7.96, 0.385], [8.56, 10.975, 4.213], [0.52, 4.482, 3.226], [7.293, 3.594, 10.294], [6.94, 5.376, 3.108], [8.86, 1.352, 8.586], [4.909, 10.752, 10.247], [5.825, 2.301, 3.097], [9.964, 10.807, 10.99], [0.366, 8.401, 6.037], [2.835, 6.36, 5.511], [2.922, 2.08, 5.57], [5.591, 8.674, 6.325], [6.908, 10.334, 8.454], [10.602, 3.534, 9.371], [2.893, 8.331, 7.994], [5.479, 7.835, 9.166], [1.888, 3.794, 7.504], [0.999, 8.507, 3.418], [10.648, 11.236, 5.857], [2.503, 10.126, 5.609], [5.411, 5.022, 8.995], [9.544, 8.936, 2.38], [0.635, 1.856, 0.104], [0.639, 6.496, 9.174], [0.525, 1.032, 8.729], [1.342, 9.723, 9.896], [8.551, 5.981, 8.296], [3.703, 8.272, 11.038], [3.177, 2.902, 9.993], [8.571, 8.889, 6.458], [10.911, 4.88, 6.07]], "Y": [[5.296, 9.979, 4.443], [4.713, 9.869, 8.163], [1.452, 4.423, 9.621], [1.795, 4.215, 5.169], [2.693, 8.48, 1.827], [3.55, 2.272, 7.71], [10.798, 2.929, 1.706], [10.064, 9.156, 4.556]], "Zr": [[5.186, 3.453, 10.27], [5.342, 9.561, 0.53], [5.078, 6.564, 10.824], [10.357, 1.447, 10.151], [9.798, 1.354, 4.421]]}}, "run_times": ["melt and quench on the learned potential PET-MAD-S 1.6 (with VASP's single points, to correct its pressure), 6 runs (98 to 103 atoms): 5,272 to 13,126 s each on 4 vCPUs (AMD EPYC, Intel Xeon).", "r²SCAN+rVV10 relaxation in VASP, 6 runs (98 to 103 atoms): 504 to 3,157 s each on 16 vCPUs (AMD EPYC, Intel Xeon).", "r²SCAN response to a field in VASP, 4 runs (98 to 103 atoms): 2,719 to 5,197 s each on 16 vCPUs (AMD EPYC, Intel Xeon).", "r²SCAN+rVV10 force constants in VASP, 4 runs (98 to 103 atoms): 969 to 1,929 s each on 16 vCPUs (AMD EPYC, Intel Xeon).", "r²SCAN+rVV10 elastic constants in VASP, 5 runs (98 to 103 atoms): 1,439 to 4,863 s each on 16 vCPUs (AMD EPYC, Intel Xeon).", "HSE06 levels in VASP, 4 runs (98 to 103 atoms): 563 to 809 s each on 16 vCPUs (AMD EPYC, Intel Xeon).", "r²SCAN optical spectrum in VASP, 4 runs (98 to 103 atoms): 1,358 to 2,195 s each on 16 vCPUs (AMD EPYC, Intel Xeon).", "r²SCAN+rVV10 elastic constants in VASP, with no result: 4,429 s on 16 vCPUs (AMD EPYC)."]}